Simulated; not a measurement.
{"formula": "NaCaCrCl6", "space_group": "P-31c", "property": "electric field gradients and quadrupole couplings", "method": {"name": "r²SCAN+U+rVV10 (U = 1 eV on Cr)", "program": "dft", "known_error": "In our tests on 74 crystals, none a known magnet or with a U, 83 quadrupole couplings lay typically 10% from the measured ones, but small ones can be far off, and in four salts with nearly degenerate d orbitals Fe's Mössbauer splittings were mostly 1.6 to 3 times too large."}, "notes": ["The gradients are for atoms at rest. Vzz is the tensor's principal value of largest size. A coupling is the size of eQVzz/h, for the isotope's tabulated quadrupole moment Q (Stone, IAEA, INDC(NDS)-0833, 2021).", "The gradients are those of the magnetic state, whose order, uneven filling of the orbitals or slight distortion can give a site a gradient or an asymmetry that the structure's symmetry forbids. Where it makes a site's atoms differ, the largest is given. An NQR line leaves out the hyperfine field of that order, which would split it.", "The remaining notes are on the crystal's structure and ground state.", "In our tests on five chlorides and bromides, the gap in r²SCAN with a U was up to 1.5 eV too narrow.", "r²SCAN+U+rVV10 can choose the wrong magnetic order, or give one to a crystal that really has none."], "caution": "The crystal's structure or ground state is in some doubt; see the notes after the results.", "structure": {"cell": {"a": 6.575, "c": 11.657}, "sites": [["Na", "2b", 0, 0, 0], ["Ca", "2c", "1/3", "2/3", 0.25], ["Cr", "2d", "2/3", "1/3", 0.25], ["Cl", "12i", 0.0403, 0.3753, 0.6315]], "relaxed_in": "r²SCAN+U+rVV10 (U = 1 eV on Cr)", "starting_structure": "a calculated one from the Alexandria database"}, "values": {"sites": {"Na": {"Vzz_1e21_V_per_m2": -0.013, "asymmetry": 0.0, "isotope": "23Na", "quadrupole_coupling_size_MHz": 0.033, "highest_NQR_line_MHz": 0.016}, "Ca": {"Vzz_1e21_V_per_m2": 1.41, "asymmetry": 0.0, "isotope": "43Ca", "quadrupole_coupling_size_MHz": 1.39, "highest_NQR_line_MHz": 0.298}, "Cr": {"Vzz_1e21_V_per_m2": -0.2, "asymmetry": 0.0, "isotope": "53Cr", "quadrupole_coupling_size_MHz": 0.728, "highest_NQR_line_MHz": 0.364}, "Cl": {"Vzz_1e21_V_per_m2": 11.5, "asymmetry": 0.53, "Vzz_axis": "towards a neighbouring Cr", "isotope": "35Cl", "quadrupole_coupling_size_MHz": 22.8, "highest_NQR_line_MHz": 11.9}}}, "ground_state": {"method": "r²SCAN+U+rVV10", "program": "dft", "energy_above_hull_meV_per_atom": 21, "magnetic_order": "ferromagnetic", "kind_of_order_is_decided_in_this_method": false}, "notes_on_the_results": {"notes": ["By Löwdin's projections, Cl's p orbital along the axis of Vzz holds 1.72 electrons, and the two across it 1.90 each on average. These counts move charge from anions to cations, so they compare only between sites with like neighbours, and to about 0.03 electron. In our tests an imbalance of under 0.2 electron followed the gradient poorly.", "The remaining notes are on the crystal's structure and ground state.", "The magnetic order is undecided, since the lowest states are too close to rank with confidence."]}, "run_times": {"this_property": ["r²SCAN+U+rVV10 single point with electric field gradients (18 atoms, 144 k-points, spin-polarised): 28 s on 16 vCPUs (Intel Xeon).", "r²SCAN+U+rVV10 single point (18 atoms, 144 k-points, spin-polarised): 46 s on 16 vCPUs (Intel Xeon).", "Together these used 20 vCPU-minutes."]}}